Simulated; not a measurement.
{"formula": "NaSm2IrO6", "space_group": "P2_1/c", "property": "Mössbauer parameters", "of": {"nucleus": "193Ir"}, "method": {"name": "r²SCAN", "program": "our DFT code", "known_error": "These runs use our DFT code's usual PAW data, as the ground state did."}, "notes": ["The hyperfine field rests on the calculated magnetic order, leaves out its orbital and dipolar parts, which can be as large, and isn't given as a value. It has hardly been tested at this nucleus, and may be several times off.", "Spin–orbit coupling is left out, which can move the gradients at and beside Ir. In our tests it moved some heavy elements' by next to nothing, and Bi's in Bi₂Se₃ by over half.", "The gradients are those of the magnetic state, whose order, uneven filling of the orbitals or slight distortion can give a site a gradient or an asymmetry that the structure's symmetry forbids.", "The gradient at Ir depends on how its open d shell is filled, which spin–orbit coupling, left out here, can change. In our tests on four salts of Fe with nearly degenerate d orbitals, the splittings were mostly 1.6 to 3 times too large.", "The remaining notes are on the crystal's structure and ground state.", "Sm is calculated as trivalent, with its 4f electrons held in the core, so their moment and levels are left out. Its PAW file is pslibrary's, regenerated with an added f projector that was set by agreement with VASP.", "Sm's empty 4f level may really lie below the conduction band, and narrow the gap.", "The ground state's values with spin–orbit coupling are our DFT code's without it, plus the changes that VASP finds in r²SCAN, since our DFT code can't add it with our PAW files that hold 4f electrons in the core.", "The magnetic orders were compared without spin–orbit coupling, which is strong on Ir, and can change which is lowest.", "r²SCAN can choose the wrong magnetic order, or give one to a crystal that really has none."], "caution": "The crystal's structure or ground state is in some doubt; see the notes after the results.", "values": {"sites": {"Ir": {"isomer_shift_mm_per_s": 0.02, "quadrupole_splitting_mm_per_s": 4.44, "Vzz_1e21_V_per_m2": 28.6, "asymmetry": 0.2, "Vzz_axis": "towards a neighbouring O", "contact_hyperfine_field_T": null}}}, "structure": {"cell": {"a": 5.448, "b": 5.865, "c": 9.416, "beta": 123.02}, "sites": [["Na", "2a", 0, 0, 0], ["Sm", "4e", 0.2219, 0.0755, 0.7432], ["Ir", "2d", 0.5, 0, 0.5], ["O", "4e", 0.1446, 0.1739, 0.4447], ["O", "4e", 0.2752, 0.7203, 0.4319], ["O", "4e", 0.3878, 0.0523, 0.2633]], "relaxed_in": "r²SCAN", "starting_structure": "a measured one from the Crystallography Open Database"}, "ground_state": {"method": "r²SCAN", "program": "our DFT code", "energy_above_hull_meV_per_atom": 5, "magnetic_order_without_4f_moments": "antiferromagnetic"}, "notes_on_the_results": {"notes": ["The parameters are for atoms at rest. Velocities are for the γ ray of 73 keV. The splitting has the sign of eQVzz, for the ground level's tabulated quadrupole moment Q of +751 mb (Stone, IAEA, INDC(NDS)-0833, 2021).", "At Ir the calculation gives a contact hyperfine field of size 64.2 T.", "By Löwdin's projections in our DFT code, Ir's d orbitals hold 6.76 electrons, and dxy + dx²−y² − (dxz + dyz)/2 − dz² is +0.49, with z along the axis of Vzz. These counts move charge from anions to cations, so they compare only between sites with like neighbours, and to about 0.03 electron. A positive imbalance makes Vzz more positive, but uneven p orbitals, which aren't counted, often outweigh it.", "The isomer shift is against Ir metal, from the density at the nucleus by a straight line that is fitted to the measured shifts of 7 sites. So few sites make the known error itself unsure, and five of them are complex ions, which we calculated in salts of our own choice. Any hyperfine field from the 4f moments of Sm is left out.", "The remaining notes are on the crystal's structure and ground state.", "The ground state's band edges weren't searched for again with spin–orbit coupling, so its gap with that may be too wide.", "Without a U, the gap in r²SCAN of a compound with moments on an open d shell can be several times too narrow.", "By the formula's charges, its Ir has four 5d electrons, and in an octahedron spin–orbit coupling usually leaves such an ion with no moment (J = 0). So the real crystal may well have no moments on Ir, and no order of them. In our tests K₂OsBr₆ and Ba₂YIrO₆ kept their moments even with the coupling, though both are really non-magnetic (Warzanowski et al., doi:10.1103/PhysRevB.108.125120, 2023; and Hammerath et al., arXiv:1707.06027, 2017)."]}, "run_times": {"this_property": ["Our DFT code, r²SCAN single point with electric field gradients (40 atoms, 80 k-points, spin-polarised): 54 s on 16 vCPUs (Intel Xeon).", "Our DFT code, r²SCAN single point (40 atoms, 80 k-points, spin-polarised): 64 s on 16 vCPUs (AMD EPYC).", "Together these used 31 vCPU-minutes."]}}